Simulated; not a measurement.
{"formula": "Mg2Ni3In", "space_group": "P6_3/mmc", "property": "electric field gradients and quadrupole couplings", "method": {"name": "r²SCAN", "program": "our DFT code", "known_error": "In our tests on 74 crystals, 83 quadrupole couplings of various elements lay typically 10% from the measured ones, and within 25% four times in five, though small ones can be far off."}, "notes": ["The gradients are for atoms at rest. Vzz is the tensor's principal value of largest size. A coupling is the size of eQVzz/h, for the isotope's tabulated quadrupole moment Q (Stone, IAEA, INDC(NDS)-0833, 2021).", "Spin–orbit coupling is left out, which can move the gradients at and beside In. In our tests it moved some heavy elements' by next to nothing, and Bi's in Bi₂Se₃ by over half.", "The gradient at Ni is less sure than the known error says. In our repeats of gradients over 0.3 × 10²¹ V/m² that passed our other checks, our DFT code's and VASP's sizes differed by over a quarter at 17 of 48 sites of Ni and 12 of 44 of Ir, against 4% of all others."], "caution": "Some of these results are doubtful; see the notes after them.", "values": {"sites": {"Mg": {"Vzz_1e21_V_per_m2": -0.57, "asymmetry": 0.0, "isotope": "25Mg", "quadrupole_coupling_size_MHz": 2.76, "highest_NQR_line_MHz": 0.829}, "Ni": {"Vzz_1e21_V_per_m2": -3.15, "asymmetry": 0.2, "isotope": "61Ni", "quadrupole_coupling_size_MHz": 12.3, "highest_NQR_line_MHz": 6.21}, "In": {"Vzz_1e21_V_per_m2": -14.9, "asymmetry": 0.0, "Vzz_axis": "along c", "isotope": "115In", "quadrupole_coupling_size_MHz": 279, "highest_NQR_line_MHz": 46.5}}}, "structure": {"cell": {"a": 5.102, "c": 7.937}, "sites": [["Mg", "4f", "1/3", "2/3", 0.0698], ["Ni", "6h", 0.8206, 0.6412, 0.25], ["In", "2a", 0, 0, 0]], "relaxed_in": "r²SCAN", "starting_structure": "a calculated one from the Alexandria database"}, "ground_state": {"method": "r²SCAN", "program": "our DFT code", "energy_above_hull_meV_per_atom": 35, "magnetic_order": "none"}, "notes_on_the_results": {"notes": ["By Löwdin's projections, In's p orbital along the axis of Vzz holds 1.00 electrons, and the two across it 1.02 each on average. These counts move charge from anions to cations, so they compare only between sites with like neighbours, and to about 0.03 electron. In our tests an imbalance of under 0.2 electron followed the gradient poorly.", "At Mg and Ni, a coarser mesh of k-points may change the gradient by up to a quarter, or by 0.04 × 10²¹ V/m² where it is small."]}, "run_times": {"this_property": ["Our DFT code, r²SCAN single point with electric field gradients (12 atoms, 1,352 k-points): 18 s on 16 vCPUs (Intel Xeon).", "Our DFT code, r²SCAN single point with electric field gradients (12 atoms, 700 k-points): 24 s on 4 vCPUs (Intel Xeon).", "Our DFT code, r²SCAN single point (12 atoms, 700 k-points): 63 s on 4 vCPUs (Intel Xeon).", "Together these used 11 vCPU-minutes."]}}